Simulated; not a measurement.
{"molecule": "XeF2", "what": "The cross section and rate for the ionisation of xenon difluoride by electrons, with its polarisability, in the gas", "formula": "F2Xe", "about": "Each species is calculated as one molecule in vacuum, in its lowest form found. Molecules are chosen to fill series, and some have never been made.", "series": ["The ions of MF2, in the gas", "The ions of XeFₙ, in the gas"], "method": {"structure": "The lowest form found of the neutral, a singlet, from starts that the learned potential OrbMol-v2 proposed. It was relaxed in ωB97X-D3(BJ), in PySCF.", "cross_section": "The binary-encounter-Bethe (BEB) model of Kim and Rudd (Phys. Rev. A 50, 3954), a formula with no fitted constant, on the binding and kinetic energies of Hartree–Fock orbitals from PySCF 2.15.1. Those are in def2-TZVP. The level with the largest share (88%) of the orbital that ωB97X-D3(BJ)'s ion lacks is moved to ωB97M-V's vertical ionisation energy, as is any that lies above that, and the others keep Hartree–Fock's energies, which are often too deep. The rates depend strongly on those levels, so they're rougher than the peak. It's the total over all the ions that a collision gives, but leaves out excitation followed by autoionisation. Orbitals of like energies are listed together. Atoms beyond Ne have that basis uncontracted, and SBKJC core potentials, after Huo and Kim (Chem. Phys. Lett. 319, 576). Ionisation from those cores is left out.", "on_G₀W₀'s_levels": "The same sum, on ωB97X-D3(BJ)'s orbitals in that basis, with their binding energies from PySCF's G₀W₀ (density-fitted, by analytic continuation), and with no level moved. Each estimates a band of the photoelectron spectrum, without spin–orbit coupling, though beyond about 20 eV a real band often breaks up into satellites. Levels that DFT puts deeper than 40 eV only keep DFT's energies, and are marked so. A level's make-up is Löwdin's, in the free atoms' orbitals.", "dipole_and_polarisability": "ωB97M-V without its VV10 term, in PySCF, with all electrons in x2c-TZVPPall and diffuse functions. The polarisability is the electronic part alone, from the dipole in small static fields."}, "checks_against_measurements": ["On 13 measured peak cross sections of main-group molecules (etchants, CO2 and halides of Si, Ga, Ge and Sn), BEB on Hartree–Fock's levels is off by a mean of 1.54 Å² (20.6%), and it misses the limits that were set beforehand (20% in values, 50% in their differences, and 85% of those with the right sign). Its mean signed error is -9.8%, and its largest is 3.71 Å². Its differences between related molecules are 38% off, and 10 of the 11 that are clearly not zero have the right sign. On those 13, BEB on G₀W₀'s levels is off by 22.7%, and misses the limits too. On 7 more (alcohols, oxides of nitrogen and C2H2), which are too few to judge, the two are off by 12.5% and 20.6%, or 16.1% and 19.5% with a rough value for SiMe4.", "The rates, and the cross sections away from the peak, aren't checked.", "On 240 measured photoelectron bands up to 20 eV, of 50 small closed-shell molecules with no metal (matched in order), G₀W₀ is off by a mean of 0.24 eV (1.6%) and at most 1.0 eV, which passes the limit of 3% that was set beforehand. On 58 measured first bands of closed shells, many with heavy atoms, G₀W₀ is off by a mean of 0.15 eV (1.3%) and at most 0.5 eV, which passes the limit of 3% that was set beforehand. Radicals' aren't checked.", "On 16 measured polarisabilities (of hydrides, halides, three metallocenes and OsO4), ωB97M-V is off by a mean of 0.31 Å³ (3.6%), which passes the limit of 6% that was set beforehand, as do its trends. It had no case like this one, so this counts as unchecked."], "vertical_ionisation_energy_eV": {"ωB97M-V": 12.44, "PBE0-D3(BJ)": 12.23, "r²SCAN-D4": 11.9, "B2GP-PLYP-D3(BJ)": 12.23, "CCSD(T)": 12.39}, "Hartree–Fock_orbitals_[binding_eV,kinetic_eV,electrons]": [[13.8, 38.6, 4, "moved to the ionisation energy"], [14.9, 78.1, 2], [17.3, 82.4, 4], [18.1, 63.4, 4], [19.8, 62.8, 2], [29.8, 25.5, 2], [42.2, 100.6, 4], [715.0, 1013.5, 4]], "BEB_cross_section_Å²": {"15 eV": 0.368, "20 eV": 1.35, "30 eV": 3.28, "50 eV": 5.22, "70 eV": 5.91, "100 eV": 6.09, "200 eV": 5.26, "500 eV": 3.31, "1000 eV": 2.07}, "its_peak": {"eV": 95, "Å²": 6.1}, "BEB_rate_coefficient_for_Maxwellian_electrons_m³_per_s": {"kT = 2 eV": {"value": 4.8e-17, "with_the_methods'_highest_and_lowest_ionisation_energies": [4.8e-17, 6.5e-17]}, "kT = 3 eV": {"value": 5.6e-16, "with_the_methods'_highest_and_lowest_ionisation_energies": [5.6e-16, 6.9e-16]}, "kT = 5 eV": {"value": 4.9e-15, "with_the_methods'_highest_and_lowest_ionisation_energies": [4.9e-15, 5.5e-15]}, "kT = 10 eV": {"value": 3.2e-14, "with_the_methods'_highest_and_lowest_ionisation_energies": [3.2e-14, 3.4e-14]}}, "on_G₀W₀'s_levels": {"G₀W₀_levels_[binding_eV,kinetic_eV,electrons,make-up]": [[12.7, 57.9, 4, "51% F 2p, 48% Xe 5p"], [13.7, 83.1, 2, "90% F 2p"], [14.7, 82.4, 4, "99% F 2p"], [16.0, 45.2, 4, "51% Xe 5p, 48% F 2p"], [17.8, 62.2, 2, "65% F 2p, 27% Xe 5p"], [26.5, 31.0, 2, "80% Xe 5s"], [35.9, 98.2, 4, "88% F 2s"], [673.2, 1012.9, 4, "100% F 1s", "DFT's"]], "BEB_cross_section_Å²": {"15 eV": 0.301, "20 eV": 1.59, "30 eV": 3.73, "50 eV": 5.86, "70 eV": 6.61, "100 eV": 6.8, "200 eV": 5.87, "500 eV": 3.69, "1000 eV": 2.3}, "its_peak": {"eV": 94, "Å²": 6.81}, "BEB_rate_coefficient_for_Maxwellian_electrons_m³_per_s": {"kT = 2 eV": 4.6e-17, "kT = 3 eV": 5.9e-16, "kT = 5 eV": 5.4e-15, "kT = 10 eV": 3.6e-14}, "agreement": "Its first level, at 12.69 eV, is within 1% of ωB97M-V's vertical ionisation energy without its spin–orbit shift. Its peak is 12% above that on Hartree–Fock's levels, and its rate at kT = 3 eV is 5% above theirs."}, "in_ωB97M-V": {"dipole_moment_D": 0.0, "mean_polarisability_Å³": 5.26}, "atoms_in_ωB97X-D3(BJ)_Å": "Xe 0.000 0.000 0.000; F -1.174 1.536 0.409; F 1.174 -1.536 -0.408", "run_times": ["ωB97X-D3(BJ) relaxations of a neutral species, with its vibrations, and its single points in four functionals and with spin–orbit coupling, and its ions at that structure, its Hartree–Fock orbitals and its dipole in small fields, in PySCF (3 atoms): 78 s on 4 vCPUs (AMD EPYC).", "ωB97X-D3(BJ) single points of a neutral and its cation, with the neutral's Hartree–Fock orbitals and G0W0 levels, in PySCF (3 atoms): 18 s on 4 vCPUs (AMD EPYC)."]}